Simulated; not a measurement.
{"formula": "Y2Pt9Sn", "space_group": "P4/mmm", "property": "orbital make-up of the electronic states", "method": {"name": "r²SCAN, with Löwdin's projections of the states", "program": "our DFT code", "known_error": "In our tests on 61 crystals, our DFT code and VASP agreed within 0.05 eV on a centre and 1 point on a share nine times in ten, but another choice of orbitals often changes a share by 10 to 60% of itself, and typically moves a centre by 0.1 eV, or by 0.3 for an early metal's d and 0.7 for a metal's p."}, "notes": ["Our DFT code projects the states on free atoms' orbitals, made orthogonal by Löwdin's method, and our own script averages over energy, so counts and shares are approximate.", "A shell's centre is the mean energy of the middle 80% of its filled states, over all its element's atoms, and its marks are the means around their 10% and 90% points. Its count includes its share of the bonds, so a formally empty shell has one too.", "Energies are from the Fermi level, and states are counted down to −12 eV, or −17 for Y 4d, Sn 5s and Sn 5p. A shell may have gaps between its marks, so its centre is a mean and needn't be a level. Weight in a distant band can pull a mark far out, and the centre too.", "Densities of states are of both spins, and are converged to about 5%, except beside narrow peaks and in dips. Those at the Fermi level are averaged over about 0.1 eV, so beside a steep edge they take in its tail.", "The rest of the states lies in shells that aren't named, such as most elements' outer s, or in no orbital, as between the atoms. Most metals' empty p shells aren't projected on, so their neighbours' counts and shares take in part of that weight.", "The d shell of Y is wide enough to take in part of the neighbours' states, so its weight in the filled states and at the Fermi level can be too high.", "These states are calculated without spin–orbit coupling, which would split Pt 5d and Sn 5p."], "values": {"filled_shells": {"Y 4d": {"electrons_per_atom": 2.2, "centre_eV": -3.37, "lower_mark_eV": -5.7, "upper_mark_eV": -0.8}, "Pt 5d": {"electrons_per_atom": 9.0, "centre_eV": -3.12, "lower_mark_eV": -5.2, "upper_mark_eV": -1.1}, "Sn 5s": {"electrons_per_atom": 1.4, "centre_eV": -7.99, "lower_mark_eV": -10.5, "upper_mark_eV": -1.2}, "Sn 5p": {"electrons_per_atom": 2.5, "centre_eV": -5.22, "lower_mark_eV": -7.3, "upper_mark_eV": -1.5}}, "states_at_the_fermi_level_per_eV_per_atom": 0.56, "mean_states_per_eV_per_atom_in_ranges_from_the_fermi_level": {"−1.5 to 0 eV": 0.84, "−0.3 to 0 eV": 0.81, "0 to 0.3 eV": 0.38, "0 to 1.5 eV": 0.23}, "shares_at_the_fermi_level_percent": {"Pt 5d": 85, "Y 4d": 4, "Sn 5p": 2, "the rest": 10}, "states_at_the_fermi_level_per_eV_per_atom_of_its_element": {"Y 4d": 0.13, "Pt 5d": 0.63, "Sn 5s": 0.014, "Sn 5p": 0.11}}, "structure": {"cell": {"a": 4.078, "c": 12.188}, "sites": [["Y", "2g", 0, 0, 0.3325], ["Pt", "1c", 0.5, 0.5, 0], ["Pt", "2e", 0, 0.5, 0.5], ["Pt", "2h", 0.5, 0.5, 0.3291], ["Pt", "4i", 0, 0.5, 0.1611], ["Sn", "1a", 0, 0, 0]], "relaxed_in": "r²SCAN", "starting_structure": "a calculated one from the Alexandria database"}, "ground_state": {"method": "r²SCAN", "program": "our DFT code", "energy_above_hull_meV_per_atom": 0, "magnetic_order": "none"}, "notes_on_the_results": {"notes": ["Within 1.5 eV of the Fermi level the density of states, per eV and atom and averaged over about 0.1 eV, is highest (1.18) at the lower end of that range. Within 1.5 eV of the Fermi level it is lowest (0.10) at +0.95 eV."]}, "run_times": {"this_property": ["Our DFT code, r²SCAN single point with density of states (12 atoms, 243 k-points, 1,536-point k-mesh for the density of states): 29 s on 16 vCPUs (Intel Xeon)."]}}